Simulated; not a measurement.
{"formula": "MnF2", "space_group": "P4_2/mnm", "property": "the optical frequencies, with the atoms that move in each", "method": {"name": "lattice dynamics at Γ, starting from the crystal as relaxed in revPBE+D3", "program": "our DFT code", "run_in": "revPBE+D3", "as_run": ["Our DFT code calculated the vibrations at Γ by perturbation theory in revPBE+D3, for the relaxed crystal, in its magnetic order."], "in_general": "The harmonic frequencies at the zone centre of the primitive cell are calculated in the ground state's own method and magnetic order, for a metal or an insulator. They leave out the longitudinal shift, anharmonicity and the rest of the zone, so they can't show that a crystal is stable. Against 15 or more crystals' measurements, r²SCAN's and HSE06's highest frequency was typically 2 or 3% off, more if soft. Our DFT code gives the force constants, or VASP the forces on displaced atoms, from which our own scripts take them. The scripts impose the crystal's symmetry and the acoustic sum rule, and find the modes."}, "notes": ["Our DFT code calculated the vibrations at Γ by perturbation theory in revPBE+D3, for the relaxed crystal, in its magnetic order."], "caution": "Some of these results are doubtful; see the notes after them.", "values": {"lowest_optical_vibration_at_Γ_in_cm⁻¹": 44, "highest_vibration_at_Γ_without_the_longitudinal_shift_in_cm⁻¹": 452}, "structure": {"cell": {"a": 4.91, "c": 3.337}, "sites": [["Mn", "2a", 0, 0, 0], ["F", "4f", 0.3031, 0.3031, 0]], "relaxed_in": "revPBE+D3", "starting_structure": "a measured one from the Crystallography Open Database"}, "notes_on_the_results": {"notes": ["Optical vibrations at Γ in cm⁻¹, each with the element that has the largest share of its kinetic energy: 44 (100% F), 110 (81% Mn), 145 (×2, 73% F), 209 (×2, 100% F), 218 (100% F), 242 (59% F), 246 (×2, 98% Mn), 293 (81% F), 301 (100% F), 337 (×2, 84% F), 452 (100% F). In a polar crystal these are the transverse frequencies.", "Each element's frequency in cm⁻¹, if one of its atoms moved in every primitive cell, all in step, with the other atoms held, as a root mean square over sites and directions: Mn 190 and F 252. That leaves out the forces between an atom and its own copies, the nearest 3.3 Å away, so an atom that moved alone could be far faster. The root mean square of all the frequencies at Γ, with the three acoustic ones as zero, is 233 cm⁻¹."], "on_the_method": {"caveats": ["D3's coefficients change steeply with this crystal's size, which may have given it a false cell, energy, modulus or magnetic order."]}}, "run_times": {"this_calculation": ["Our DFT code, revPBE+D3 DFPT Γ-point phonons with their ground state (6 atoms, 180 k-points, spin-polarised): 78 s on 16 vCPUs (Intel Xeon)."]}}